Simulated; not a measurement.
{"material": "amorphous La₂Hf₂O₇", "defect": "C in place of O", "method": "These results are calculated by density functional theory, in the hybrid HSE06 unless a key names another functional. The film is modelled by 6 periodic cells, with no surface, which were chosen from 8 for a low energy and a wide gap. First the learned potential PET-MAD-S 1.6 quenched them from the melt at about 80 K/ps, with springs to keep hot anions from pairing. r²SCAN then aged each by keeping whichever of over 100 local disturbances lowered it, and r²SCAN+rVV10 relaxed it to zero stress. Plain r²SCAN then relaxed its atoms once more. Each site is a random O atom of a cell. The film only relaxes about the defect, and isn't melted or annealed with it, so an impurity that was there during growth may be bonded otherwise. Our plane-wave PAW DFT code relaxed each charge at fixed volume and spin, first in r²SCAN (500 eV) from distorted starts and from the neighbouring charges' structures, and then in HSE06 (450 eV) from the best of those, at Γ. Spin–orbit coupling and zero-point motion are left out. Charged cells have Kumagai and Oba's correction, and vertical levels that of Gake et al., both in our own code, with the film's dielectric constants from perturbation theory in r²SCAN, at Γ in one to three of its cells.", "known_error": "In our tests, mostly on vacancies, H and main-group guests in oxides and nitrides, a site's thermodynamic level in HSE06 moved by 0.05 eV in VASP at the same structures (root mean square), by 0.2 in a cell four times as large, and by 0.2 with 60% more starts, which moved a mean of six sites by 0.1. Most hardly moved, and a few by 1 eV or more. Those starts moved HSE06's vertical levels by 0.4 eV, and formation energies in both HSE06 and r²SCAN by 0.2, apart from two sites in Si₃N₄. Where we compared them, HSE06's gaps of such cells lay from about 1.5 eV under measured ones (SiO₂ and AlN) to about 1 over (Nb₂O₅), so whether a level near an edge is in a real film's gap isn't settled.", "check_against_measurements": "In HSE06, eleven vertical levels in amorphous oxides were 0.9 eV from measured absorption, photoemission and detrapping energies (root mean square), which misses our bar of 0.6, though an absorption also has the attraction that these leave out. The error in a change was 1.2 eV, against 2.1 for predicting none. HSE06's thermodynamic levels in two silicate glasses failed against redox potentials in melts: under 80% of pairs were in order, and changes were worse than predicting none. A melt compensates each charge and these cells don't, and the errors follow the defect's charge, by about 1 eV for each unit.", "definitions": "A level is the Fermi level at which two relaxed charges are equal in energy, whatever barrier lies between them. A vertical level keeps the atoms of its first charge, and has no attraction between electron and hole. Each method's edges are its own highest filled and lowest empty levels of the same cell with nothing added. They can be tail states, and they and the film's own traps can lie on the miscoordinated atoms that a fast quench leaves. U is the level at which a charge gains an electron less that at which it loses one. It is given only at sites where every carrier is on or beside the defect, so its mean needn't be the difference of the mean levels. A carrier counts as spread if under about half of it lies in a sphere of 15 atoms' volume. So small a cell can't hold a shallow, hydrogen-like state. A state with no unpaired electron is spin-restricted. Each method has its own state of each charge, which is the lowest that it found, except that one with a spread carrier has to be 0.7 eV lower to count, and one with a carrier trapped elsewhere 0.5 eV. Charges that weren't tried can be lower, as the film itself can trap further carriers. A bond is any contact within 0.45 Å of the covalent radii's sum that no third atom bridges at over 80°. Formation energies have the Fermi level at the method's own valence edge, and exchange atoms with graphite and O₂ molecules. They leave out what the glass itself gained, where undoing the defect shows a gain. An atom's spin or share is that in its Voronoi cell.", "charges_tried": ["+2", "+1", "0", "−1", "−2"], "site": "5 of 6", "place_angstrom": [9.64, 0.12, 10.1], "bonds_of_the_O_that_was_there_in_r2scan": "Hf at 2.07, La at 2.29, La at 2.41, La at 2.48 Å", "the_host_cells_atoms_by_number_of_bonds_in_r2scan": {"Hf": {"5": 2, "6": 14, "7": 4}, "La": {"5": 2, "6": 7, "7": 5, "8": 5, "9": 1}, "O": {"3": 24, "4": 44, "5": 2}}, "structure_before_relaxing_made_from_the_r2scan_host": {"lattice_angstrom": [[11.899, -0.365, -0.231], [-0.368, 11.691, 0.046], [-0.236, 0.042, 11.936]], "positions_angstrom": {"Hf1": [4.36, 4.83, 10.42], "Hf2": [-0.36, 4.42, 7.81], "Hf3": [10.73, 1.44, 4.86], "Hf4": [8.72, 1.17, 11.61], "Hf5": [6.65, 6.74, 0.29], "Hf6": [11.74, 10.72, 6.38], "Hf7": [5.4, 2.03, 7.09], "Hf8": [2.79, 7.73, 11.57], "Hf9": [5.61, 8.45, 5.95], "Hf10": [6.0, 10.25, 0.56], "Hf11": [6.5, 5.55, 7.18], "Hf12": [2.76, 11.02, 0.64], "Hf13": [8.7, 8.66, 7.18], "Hf14": [7.12, 3.21, 9.58], "Hf15": [0.74, 11.74, 2.92], "Hf16": [0.23, 8.79, 0.29], "Hf17": [10.09, 6.16, 1.78], "Hf18": [4.62, 1.49, 10.52], "Hf19": [5.5, 7.94, 9.35], "Hf20": [1.85, 5.92, 2.36], "La21": [-0.14, 8.06, 8.84], "La22": [0.71, 4.79, 11.11], "La23": [3.4, 2.8, 1.83], "La24": [7.31, 3.71, 1.19], "La25": [11.99, 7.3, 4.8], "La26": [2.93, 6.33, 7.58], "La27": [9.12, 5.72, 10.31], "La28": [10.98, 2.93, 1.85], "La29": [7.02, 1.03, 3.57], "La30": [3.44, -0.05, 5.24], "La31": [1.87, 1.81, 8.21], "La32": [3.19, 10.28, 8.99], "La33": [7.8, 8.74, 3.3], "La34": [9.36, 0.71, 7.9], "La35": [5.45, 5.25, 4.05], "La36": [9.36, 4.45, 4.96], "La37": [8.66, 9.44, 10.55], "La38": [0.07, 0.48, 10.92], "La39": [1.88, 3.38, 5.0], "La40": [3.7, 8.69, 3.12], "O41": [1.29, 7.78, 7.06], "O42": [6.62, 1.69, 10.95], "O43": [0.68, 1.42, 6.04], "O44": [7.0, 8.5, 1.05], "O45": [8.78, 3.09, 10.68], "O46": [7.85, 4.75, 8.45], "O47": [10.32, 2.72, 6.73], "O48": [5.09, 5.92, 8.73], "O49": [0.65, 10.6, 4.66], "O50": [2.71, 0.61, 10.42], "O51": [10.71, 8.88, 6.57], "O52": [8.85, 2.06, 4.51], "O53": [3.42, 2.11, 6.47], "O54": [6.28, 10.62, 2.55], "O55": [11.52, 3.2, 4.21], "O56": [5.49, 9.63, 10.47], "O57": [7.5, 9.18, 5.56], "O58": [4.84, 6.54, 6.11], "O59": [4.14, 9.15, 0.79], "O60": [2.59, 5.08, 9.62], "O61": [9.22, 4.46, 2.61], "O62": [2.23, 7.07, 4.05], "O63": [4.69, 6.82, 11.15], "O64": [7.81, 10.96, 0.09], "O65": [1.83, 11.06, 7.26], "O66": [4.22, 9.64, 5.16], "O67": [-0.05, 6.1, 2.98], "O68": [11.06, 9.44, 10.42], "O69": [7.27, 1.94, 8.03], "O70": [8.5, 1.77, 1.54], "O71": [8.41, 5.88, 0.6], "O72": [2.38, 1.5, 3.67], "O73": [8.27, 10.13, 8.27], "O74": [9.85, 11.44, 5.93], "O75": [7.48, 5.72, 5.44], "O76": [6.91, 7.59, 7.59], "O77": [1.32, 3.99, 1.63], "O78": [6.42, 4.71, 10.98], "O79": [11.2, 5.35, 9.08], "O80": [2.66, 5.85, 12.44], "O81": [10.92, 1.37, 0.15], "O82": [5.02, 3.19, 9.2], "O83": [7.24, 7.44, 10.39], "O84": [5.66, 3.89, 6.37], "O85": [4.77, 9.0, 7.75], "O86": [11.01, 5.53, 6.2], "O87": [10.32, 7.76, 0.46], "O88": [5.79, 7.75, 3.93], "O89": [1.85, 9.72, 11.23], "O90": [11.32, 0.68, 3.07], "O91": [0.34, 10.52, 1.32], "O92": [1.78, 7.91, 1.48], "O93": [3.21, 4.65, 3.4], "O94": [5.77, 2.87, 2.82], "O95": [1.49, 4.3, 7.12], "O96": [9.46, 7.66, 8.78], "O97": [2.02, 0.97, 1.05], "O98": [0.25, 3.07, 9.37], "O99": [-0.05, 0.22, 8.43], "O100": [5.94, 5.64, 1.81], "O101": [0.79, 7.34, 10.96], "O102": [4.95, 0.15, 0.26], "O103": [3.96, 3.14, 11.55], "O104": [9.7, 7.32, 3.42], "O105": [10.92, 4.94, 0.22], "O106": [3.21, 7.97, 9.54], "O107": [2.75, 10.79, 2.68], "O108": [4.66, 0.71, 8.61], "O109": [5.71, 0.85, 5.55], "C110": [9.64, 0.12, 10.1]}}, "gap_in_hse06_ev": 5.45, "gap_in_r2scan_ev": 4.37, "levels": [{"charges": "+2/+1", "above_valence_edge_in_hse06_ev": 2.98, "below_conduction_edge_in_hse06_ev": 2.47, "above_valence_edge_in_r2scan_ev": 2.26}, {"charges": "+1/0", "above_valence_edge_in_hse06_ev": 3.72, "below_conduction_edge_in_hse06_ev": 1.73, "above_valence_edge_in_r2scan_ev": 2.95}, {"charges": "0/−1", "above_valence_edge_in_hse06_ev": 3.95, "below_conduction_edge_in_hse06_ev": 1.5, "above_valence_edge_in_r2scan_ev": 2.92, "notes_on_hse06": ["Here neither charge is the lowest anywhere in the gap."]}, {"charges": "−1/−2", "above_valence_edge_in_hse06_ev": 3.48, "below_conduction_edge_in_hse06_ev": 1.97, "above_valence_edge_in_r2scan_ev": 2.78}, {"charges": "0/−2", "above_valence_edge_in_hse06_ev": 3.71, "below_conduction_edge_in_hse06_ev": 1.74, "above_valence_edge_in_r2scan_ev": 2.85}, {"charges": "+1/−2", "above_valence_edge_in_hse06_ev": 3.71, "below_conduction_edge_in_hse06_ev": 1.74, "above_valence_edge_in_r2scan_ev": 2.88}], "vertical_levels": [{"from_charge": "+2", "to_charge": "+1", "above_valence_edge_in_hse06_ev": 4.43, "below_conduction_edge_in_hse06_ev": 1.02}, {"from_charge": "+1", "to_charge": "+2", "above_valence_edge_in_hse06_ev": 1.54, "below_conduction_edge_in_hse06_ev": 3.91}, {"from_charge": "+1", "to_charge": "0", "above_valence_edge_in_hse06_ev": 4.75, "below_conduction_edge_in_hse06_ev": 0.7}, {"from_charge": "0", "to_charge": "+1", "above_valence_edge_in_hse06_ev": 2.64, "below_conduction_edge_in_hse06_ev": 2.81}, {"from_charge": "−1", "to_charge": "0", "above_valence_edge_in_hse06_ev": 1.94, "below_conduction_edge_in_hse06_ev": 3.51}, {"from_charge": "−1", "to_charge": "−2", "above_valence_edge_in_hse06_ev": 4.53, "below_conduction_edge_in_hse06_ev": 0.92}, {"from_charge": "−2", "to_charge": "−1", "above_valence_edge_in_hse06_ev": 2.47, "below_conduction_edge_in_hse06_ev": 2.98}], "u_by_charge_in_hse06_ev": {"+1": 0.75, "0": 0.22, "−1": -0.47}, "states_in_hse06": [{"charge": "+2", "unpaired_electrons": 0, "carriers": "on or beside the defect", "lowest_of_the_charges_tried_at_fermi_levels": "below 2.98 eV", "formation_energy_in_r2scan_ev": 3.51, "correction_included_in_hse06_ev": 0.31, "bonds_of_the_added_C": "O at 1.24, Hf at 2.16 Å", "new_bonds_between_anions": ["O81–C110 at 1.24 Å"], "other_minima": [{"uncorrected_energy_over_this_in_hse06_ev": 0.38, "unpaired_electrons": 2}], "unpaired_electrons_tried_in_either_method": [0, 2], "starts": {"HSE06": 3, "r²SCAN": 16}, "largest_force_ev_per_angstrom": 0.037, "relaxed_positions_of_atoms_that_moved_over_0.15_angstrom": {"Hf2": [-0.42, 4.58, 7.66], "Hf4": [8.4, 1.15, 11.68], "Hf12": [2.88, 10.8, 0.94], "Hf13": [8.73, 8.95, 7.34], "La31": [1.82, 2.06, 8.19], "La34": [9.65, 1.06, 8.12], "La37": [8.79, 9.27, 10.71], "La38": [0.57, 0.16, 10.86], "La40": [3.7, 8.54, 3.31], "O42": [6.58, 1.87, 11.09], "O44": [7.15, 8.52, 1.06], "O45": [8.93, 2.49, 10.15], "O47": [10.26, 2.83, 6.6], "O50": [2.69, 0.89, 10.13], "O51": [10.69, 9.0, 6.68], "O54": [6.43, 10.7, 2.48], "O56": [5.36, 9.53, 10.54], "O57": [7.54, 9.3, 5.67], "O59": [4.23, 9.06, 0.96], "O60": [2.62, 4.89, 9.55], "O64": [7.78, 10.91, -0.19], "O67": [-0.07, 6.16, 2.81], "O73": [8.53, 10.39, 8.59], "O74": [9.84, 11.59, 6.1], "O79": [11.19, 5.47, 8.99], "O81": [11.89, 1.86, -0.36], "O86": [10.88, 5.62, 6.02], "O95": [1.44, 4.42, 6.98], "O97": [2.2, 0.8, 1.06], "O98": [0.04, 3.22, 9.12], "O99": [-0.03, 0.32, 8.56], "O102": [4.92, 0.03, 0.17], "O105": [10.8, 4.83, 0.09], "O107": [2.76, 10.66, 2.93], "O108": [4.87, 0.63, 8.66], "C110": [10.54, 1.37, 11.54]}}, {"charge": "+1", "unpaired_electrons": 1, "carriers": "on or beside the defect", "lowest_of_the_charges_tried_at_fermi_levels": "above 2.98 eV and below 3.71 eV", "formation_energy_in_r2scan_ev": 5.76, "correction_included_in_hse06_ev": 0.07, "bonds_of_the_added_C": "O at 1.39, Hf at 2.15, La at 2.40, La at 2.49, La at 3.02 Å", "new_bonds_between_anions": ["O81–C110 at 1.39 Å"], "atoms_with_most_spin": [{"atom": "C110", "spin": 0.61}, {"atom": "O81", "spin": 0.19, "from_the_added_atom_angstrom": 1.4, "bonds": "C at 1.39, Hf at 2.22, La at 2.46, La at 2.62 Å"}], "other_minima": [{"uncorrected_energy_over_this_in_hse06_ev": 0.26, "unpaired_electrons": 1}, {"uncorrected_energy_over_this_in_hse06_ev": 0.52, "unpaired_electrons": 1}, {"uncorrected_energy_over_this_in_hse06_ev": 1.46, "unpaired_electrons": 3}], "unpaired_electrons_tried_in_either_method": [1, 3], "starts": {"HSE06": 4, "r²SCAN": 20}, "largest_force_ev_per_angstrom": 0.028, "relaxed_positions_of_atoms_that_moved_over_0.15_angstrom": {"Hf2": [-0.38, 4.51, 7.69], "Hf4": [8.32, 1.2, 11.64], "Hf12": [2.79, 10.82, 0.89], "Hf13": [8.74, 8.84, 7.27], "La28": [10.94, 2.85, 1.72], "La31": [1.83, 1.93, 8.13], "La34": [9.63, 0.89, 8.08], "La37": [8.78, 9.41, 10.64], "La38": [0.45, 0.24, 10.89], "La40": [3.7, 8.56, 3.26], "O42": [6.47, 1.8, 11.06], "O45": [8.62, 3.18, 10.84], "O50": [2.62, 0.81, 10.11], "O55": [11.5, 3.14, 4.04], "O56": [5.28, 9.57, 10.51], "O59": [4.14, 9.09, 0.94], "O64": [7.66, 10.94, -0.14], "O73": [8.44, 10.31, 8.46], "O78": [6.29, 4.75, 11.06], "O81": [10.78, 1.13, -0.24], "O86": [10.94, 5.56, 6.05], "O91": [0.46, 10.4, 1.4], "O97": [2.11, 0.85, 1.06], "O98": [0.13, 3.18, 9.21], "O102": [4.83, 0.07, 0.19], "O107": [2.77, 10.69, 2.89], "O108": [4.8, 0.67, 8.64], "C110": [10.06, 0.59, 10.52]}}, {"charge": "0", "unpaired_electrons": 0, "carriers": "on or beside the defect", "formation_energy_in_r2scan_ev": 8.72, "bonds_of_the_added_C": "O at 1.53, Hf at 2.09, La at 2.34, La at 2.44, La at 2.87 Å", "new_bonds_between_anions": ["O81–C110 at 1.53 Å"], "other_minima": [{"uncorrected_energy_over_this_in_hse06_ev": 0.28, "unpaired_electrons": 0}, {"uncorrected_energy_over_this_in_hse06_ev": 0.96, "unpaired_electrons": 2}], "unpaired_electrons_tried_in_either_method": [0, 2], "starts": {"HSE06": 3, "r²SCAN": 24}, "largest_force_ev_per_angstrom": 0.025, "relaxed_positions_of_atoms_that_moved_over_0.15_angstrom": {"Hf2": [-0.37, 4.51, 7.69], "Hf4": [8.38, 1.16, 11.62], "Hf12": [2.76, 10.84, 0.86], "Hf13": [8.73, 8.83, 7.26], "La28": [10.94, 2.79, 1.67], "La34": [9.61, 0.9, 8.09], "La37": [8.81, 9.5, 10.63], "La38": [0.36, 0.29, 10.9], "La40": [3.7, 8.57, 3.25], "O42": [6.49, 1.75, 11.01], "O45": [8.56, 3.26, 10.93], "O47": [10.34, 2.79, 6.59], "O50": [2.63, 0.79, 10.13], "O55": [11.51, 3.14, 4.03], "O56": [5.24, 9.58, 10.52], "O59": [4.11, 9.09, 0.93], "O61": [9.3, 4.38, 2.49], "O64": [7.62, 10.92, -0.09], "O73": [8.41, 10.31, 8.43], "O78": [6.27, 4.76, 11.08], "O80": [2.67, 5.79, 12.29], "O81": [10.8, 1.28, -0.27], "O86": [10.96, 5.57, 6.04], "O91": [0.46, 10.4, 1.39], "O95": [1.48, 4.38, 6.97], "O98": [0.16, 3.18, 9.19], "O102": [4.82, 0.08, 0.21], "O107": [2.77, 10.7, 2.86], "C110": [10.01, 0.55, 10.46]}}, {"charge": "−1", "unpaired_electrons": 1, "carriers": "on or beside the defect", "formation_energy_in_r2scan_ev": 11.63, "correction_included_in_hse06_ev": 0.07, "bonds_of_the_added_C": "Hf at 2.17, La at 2.38, La at 2.44, La at 2.56 Å", "atoms_with_most_spin": [{"atom": "C110", "spin": 0.73}], "unpaired_electrons_tried_in_either_method": [1], "starts": {"HSE06": 1, "r²SCAN": 21}, "largest_force_ev_per_angstrom": 0.033, "relaxed_positions_of_atoms_that_moved_over_0.15_angstrom": {"Hf6": [11.92, 10.57, 6.32], "La21": [-0.15, 8.35, 8.93], "La30": [3.68, 0.05, 5.04], "La31": [2.02, 1.8, 8.13], "La32": [2.96, 10.31, 8.83], "La33": [7.79, 8.59, 3.25], "La34": [8.91, 0.7, 7.57], "La37": [8.49, 9.58, 10.42], "La38": [0.04, 0.35, 10.82], "O41": [1.3, 7.94, 7.13], "O43": [0.67, 1.38, 6.24], "O45": [8.64, 3.27, 10.89], "O51": [10.7, 8.78, 6.44], "O52": [8.88, 1.88, 4.67], "O60": [2.52, 5.23, 9.62], "O65": [2.12, 11.19, 6.89], "O68": [10.85, 9.37, 10.62], "O69": [7.16, 2.1, 8.05], "O73": [8.15, 10.12, 8.14], "O74": [10.02, 11.35, 6.03], "O78": [6.28, 4.74, 11.07], "O87": [10.38, 7.84, 0.92], "O98": [0.43, 3.0, 9.3], "O99": [0.66, -0.82, 8.53], "O103": [3.8, 3.13, 11.48], "O104": [9.62, 7.07, 3.6], "O108": [4.52, 0.81, 8.57], "O109": [5.85, 0.94, 5.59], "C110": [9.64, 0.25, 9.79]}}, {"charge": "−2", "unpaired_electrons": 0, "lowest_of_the_charges_tried_at_fermi_levels": "above 3.71 eV", "formation_energy_in_r2scan_ev": 14.41, "correction_included_in_hse06_ev": 0.29, "bonds_of_the_added_C": "Hf at 2.09, La at 2.29, La at 2.34, La at 2.44 Å", "unpaired_electrons_tried_in_either_method": [0], "starts": {"HSE06": 1, "r²SCAN": 8}, "largest_force_ev_per_angstrom": 0.031, "relaxed_positions_of_atoms_that_moved_over_0.15_angstrom": {"Hf6": [11.94, 10.58, 6.31], "La21": [-0.16, 8.39, 8.94], "La29": [7.15, 1.02, 3.45], "La30": [3.69, 0.04, 5.04], "La31": [2.05, 1.8, 8.14], "La32": [2.97, 10.3, 8.84], "La33": [7.79, 8.56, 3.22], "La34": [8.95, 0.64, 7.68], "La37": [8.48, 9.65, 10.36], "La38": [-0.07, 0.44, 10.78], "O41": [1.3, 7.96, 7.14], "O43": [0.69, 1.39, 6.26], "O45": [8.66, 3.29, 10.89], "O51": [10.7, 8.79, 6.42], "O52": [8.91, 1.94, 4.62], "O57": [7.5, 9.09, 5.44], "O60": [2.52, 5.24, 9.63], "O65": [2.14, 11.2, 6.9], "O68": [10.83, 9.35, 10.62], "O69": [7.18, 2.09, 8.07], "O73": [8.09, 10.06, 8.05], "O74": [10.05, 11.36, 6.03], "O78": [6.29, 4.75, 11.06], "O87": [10.42, 7.9, 1.05], "O91": [0.51, 10.55, 1.3], "O98": [0.44, 2.97, 9.31], "O99": [0.66, -0.84, 8.52], "O103": [3.8, 3.13, 11.47], "O104": [9.61, 7.04, 3.65], "O109": [5.86, 0.93, 5.58], "C110": [9.61, 0.22, 9.83]}}]}